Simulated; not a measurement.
{"formula": "HfGeS", "space_group": "P4/nmm", "property": "Raman spectrum", "method": {"name": "harmonic modes at Γ, from force constants by perturbation theory in r²SCAN", "program": "The DFT code, with our own scripts for the modes and their symmetries", "known_error": "In our tests on 8 metals, half of 23 measured Raman lines were met within 2.1%, but three were 13 to 15% off."}, "notes": ["Only a few kinds of bond are examined in naming a mode's motion, so it may also stretch others.", "The lines' areas aren't calculated.", "The k-points can move a metal's low modes far: in our tests a denser mesh raised one by half in one metal, and made a large imaginary one real in another.", "The values leave out spin–orbit coupling."], "caution": "Some of these results are doubtful; see the notes after them.", "values": {"lines_allowed_by_symmetry": 6, "strongest_line_cm-1": null, "strongest_line_percent_of_area": null, "strongest_line_efficiency_1e-9_per_cm_per_sr": null, "total_efficiency_1e-9_per_cm_per_sr": null, "lines": [{"frequency_cm-1": 89, "symmetry": "Eg", "kinetic_energy_and_motion": "Hf 94%"}, {"frequency_cm-1": 150, "symmetry": "A1g", "kinetic_energy_and_motion": "Hf 99%"}, {"frequency_cm-1": 185, "symmetry": "B1g", "kinetic_energy_and_motion": "Ge 100%"}, {"frequency_cm-1": 218, "symmetry": "Eg", "kinetic_energy_and_motion": "Ge 96%; stretches Ge–Ge"}, {"frequency_cm-1": 291, "symmetry": "Eg", "kinetic_energy_and_motion": "S 95%; stretches Hf–S"}, {"frequency_cm-1": 306, "symmetry": "A1g", "kinetic_energy_and_motion": "S 99%; stretches Hf–S"}], "optical_modes_by_where_symmetry_allows_them": {"Raman": "2A1g + B1g + 3Eg", "infrared": "2A2u + 2Eu"}}, "structure": {"origin_choice": 2, "cell": {"a": 3.617, "c": 7.965}, "sites": [["Hf", "2c", 0.25, 0.25, 0.2731], ["Ge", "2a", 0.75, 0.25, 0], ["S", "2c", 0.25, 0.25, 0.6201]], "relaxed_in": "r²SCAN", "starting_structure": "a measured one from the Crystallography Open Database"}, "ground_state": {"method": "r²SCAN", "program": "dft", "energy_above_hull_meV_per_atom": 0, "magnetic_order": "none"}, "notes_on_the_results": {"notes": ["In r²SCAN the crystal has no gap, so any laser would be in resonance.", "A separate calculation of its harmonic spectrum, by frozen waves, found no imaginary mode at its own wavevectors."]}, "run_times": {"this_property": ["r²SCAN DFPT Γ-point phonons with their ground state (6 atoms, 800 k-points): 3.3 min on 16 vCPUs (AMD EPYC)."]}}